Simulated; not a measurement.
{"formula": "RbTl2ReF8", "space_group": "P2/m", "property": "band gap", "method": {"name": "HSE06, without phonons or spin–orbit coupling", "program": "dft", "known_error": "In our one test on a magnet of a 4d or 5d metal HSE06's gap was about 2 eV wider than the measured one, and in 44 magnetic insulators of 3d metals it missed by 0.7 eV on average."}, "notes": ["Whether the gap is direct is judged in the zone of the magnetic cell, which is twice as large as the crystal's primitive cell and folds its bands.", "Spin–orbit coupling, which is left out, may change this gap.", "The remaining notes are on the crystal's structure and ground state.", "The magnetic orders were compared without spin–orbit coupling, which is strong on Re, and can change which is lowest.", "r²SCAN can choose the wrong magnetic order, or give one to a crystal that really has none."], "values": {"band_gap_eV": 1.81, "gap_type": "direct", "least_direct_gap_eV": 1.81, "band_gap_with_spin_orbit_eV": null}, "structure": {"cell": {"a": 4.677, "b": 8.223, "c": 6.523, "beta": 95.96}, "sites": [["Rb", "1a", 0, 0, 0], ["Tl", "2l", 0.5, 0.234, 0.5], ["Re", "1b", 0, 0.5, 0], ["F", "2m", 0.4884, 0, 0.7273], ["F", "2n", 0.3532, 0.5, 0.1626], ["F", "4o", 0.1129, 0.3272, 0.8302]], "relaxed_in": "r²SCAN", "starting_structure": "a calculated one from the Alexandria database"}, "ground_state": {"method": "r²SCAN", "program": "dft", "energy_above_hull_meV_per_atom": 72, "band_gap_eV": 0.5, "band_gap_with_spin_orbit_eV": 0.54, "magnetic_order": "antiferromagnetic"}, "notes_on_the_results": {"notes": ["HSE06 with spin–orbit coupling isn't set up here for magnets. The change that the coupling makes in r²SCAN would leave a gap of 1.85 eV, but what it does to this partly filled shell there needn't hold in HSE06."]}, "run_times": {"this_property": ["HSE06 single point with band energies (24 atoms, 20 k-points, bands at 4 k-points, spin-polarised): 55 s on 16 vCPUs (Intel Xeon)."]}}